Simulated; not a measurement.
{"formula": "AuSbOS", "space_group": "P2_1", "property": "refractive index and optical absorption", "method": {"name": "r²SCAN by independent particles, moved to HSE06's gap, without excitons, local fields, phonons or spin–orbit coupling", "program": "dft", "known_error": "In our tests on 54 crystals with direct gaps over 1.2 eV, it missed the refractive index measured below the gap by 3% on average, while Abbe numbers were about a quarter too high, and absorption near the edge was often only half the measured."}, "notes": ["If p, d or f levels of Au and Sb form a band edge, spin–orbit coupling mixes them, which can shrink the spread between polarisations.", "The onsets share the error of HSE06's gap. In our tests on 150 semiconductors to which it gave 1 to 4 eV, HSE06 missed the measured gap by 0.3 eV on average, and was up to about 1 eV too narrow in ionic ones.", "Coordinates of k are in the reciprocal axes of the conventional cell.", "The remaining notes are on the crystal's structure and ground state.", "In our tests on compounds of Rh, Ir, Pd, Pt or Au with oxygen or a halogen, the gap in r²SCAN was typically 30 to 50% narrower than HSE06's, which may itself be too wide.", "With spin–orbit coupling a gap in r²SCAN is usually too narrow, so it needn't be nearer the real one than the gap without."], "caution": "Some of these results are doubtful; see the notes after them.", "structure": {"cell": {"a": 6.814, "b": 4.277, "c": 13.51, "beta": 102.5}, "sites": [["Au", "2a", 0.0589, 0, 0.1747], ["Au", "2a", 0.3298, 0.2059, -0.0047], ["Sb", "2a", 0.0282, 0.2358, 0.4083], ["Sb", "2a", 0.4317, 0.3714, 0.7138], ["O", "2a", 0.0142, 0.2018, 0.5553], ["O", "2a", 0.2629, 0.7151, 0.6438], ["S", "2a", 0.2046, 0.1693, 0.8225], ["S", "2a", 0.3538, 0.2556, 0.1675]], "relaxed_in": "r²SCAN", "starting_structure": "a calculated one from the Open Quantum Materials Database"}, "values": {"refractive_index_at_long_wavelengths": 2.44, "electronic_permittivity": 5.94, "refractive_index_at_589_nm": 2.62, "refractive_index_at_589_nm_by_polarisation": {"along b": 2.51, "nearly perpendicular to the ab plane": 2.67, "at 9° from a": 2.69}, "birefringence_at_long_wavelengths": 0.14, "birefringence_at_589_nm": 0.187, "abbe_number": 8.8, "onset_of_direct_absorption_at_1_per_μm_eV": 2.79, "onset_above_band_gap_eV": 0.0, "onset_of_direct_absorption_at_10_per_μm_eV": 3.38, "direct_absorption_at_589_nm_per_μm": 0, "efficiency_of_an_ideal_solar_cell_0.5_μm_thick_by_direct_absorption_percent": 7.0}, "ground_state": {"method": "r²SCAN", "program": "dft", "energy_above_hull_meV_per_atom": 49, "magnetic_order": "none"}, "notes_on_the_results": {"notes": ["Every transition is moved up by 0.55 eV, which makes the least direct gap 2.79 eV, as in HSE06. That is also its band gap.", "The transition across r²SCAN's least direct gap, at a point near k = (0.03, 0, 0.33), is allowed: its Kane energy 2|p|²/m is 1.31 eV, as a mean over polarisations.", "Some polarisation reaches 1 per μm at 2.79 eV, and at 3.12 eV all of them do, a spread of 0.33 eV. The first polarisation lies nearly perpendicular to the bc plane and the last perpendicular to the ab plane, 85° apart.", "Up to 10 eV, the mean ε₂, smoothed by 0.1 eV, has a peak of 8.4 at 5.0 eV.", "Sunlight (AM1.5G) offers 3.2 mA/cm² above the band gap of 2.79 eV, of which a film 500 nm thick on a mirror, with no reflection at its front, absorbs 3.1. With only the radiative loss of a perfect absorber with that gap, a film's efficiency would be 7.0%.", "Spin–orbit coupling, which is left out, narrows the least direct gap by 0.14 eV, and may move the onsets by as much. The Abbe number would be lower, with the edge so near to blue light.", "The remaining notes are on the crystal's structure and ground state.", "The crystal's relaxation moved far from the starting structure."]}, "run_times": {"this_property": ["HSE06 single point with band energies (16 atoms, 32 k-points, bands at 6 k-points): 45 s on 16 vCPUs (AMD EPYC).", "r²SCAN single point with independent-particle optics (16 atoms, 40 k-points, 163 bands, k·p interpolation between the k-points): 99 s on 4 vCPUs (AMD EPYC).", "r²SCAN single point with independent-particle optics (16 atoms, 40 k-points, 1 k-point for the optics, 28 empty bands): 50 s on 4 vCPUs (AMD EPYC).", "Together these used 22 vCPU-minutes."]}}